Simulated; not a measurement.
{"formula": "CsNaTe", "space_group": "P4/nmm", "property": "point defect", "of": {"defect": "interstitial Te"}, "method": {"name": "DD-RSH-CAM supercell at one k-point, with the atoms held where r²SCAN+rVV10 left them after a search in PBEsol, and corrected for its size", "program": "VASP 6.6.1, with our DFT code for the band gap and the permittivities, and pydefect 0.10.1 for the correction"}, "notes": ["Charges from 0 to −2 were calculated, in a supercell of 48 atoms whose images lie 13.6 Å apart. There, at one mean-value k-point, away from Γ, VASP relaxed nine defect structures with PBEsol, and then, with r²SCAN+rVV10, the best at each charge that the defect held. A relaxation stops, often at its first step in the second functional, once it is predicted to gain under 4 meV more in the first or 8 meV in the second, and that gain is counted. One that runs out of steps may have up to 50 meV left. The size correction (after Kumagai and Oba) uses a static permittivity of 7.3 to 7.6 by axis.", "The remaining notes are on the crystal's structure and ground state.", "The gap in r²SCAN+rVV10 is typically 20 to 30% too narrow, by our tests.", "With spin–orbit coupling a gap in r²SCAN+rVV10 is usually too narrow, so it needn't be nearer the real one than the gap without."], "caution": "Some of these results are doubtful; see the notes after them.", "values": {"host_band_gap_eV": 3.82, "stable_charges": [0, -2], "further_charges_may_be_stable": true, "transition_levels": [{"charges": "0/-2", "above_valence_band_eV": 2.84, "below_conduction_band_eV": 0.97}]}, "structure": {"origin_choice": 2, "cell": {"a": 5.278, "c": 8.508}, "sites": [["Cs", "2c", 0.25, 0.25, 0.3449], ["Na", "2a", 0.75, 0.25, 0], ["Te", "2c", 0.25, 0.25, 0.7998]], "relaxed_in": "r²SCAN+rVV10", "starting_structure": "a calculated one from the Materials Project"}, "ground_state": {"method": "r²SCAN+rVV10", "program": "our DFT code", "energy_above_hull_meV_per_atom": 0, "magnetic_order": "none"}, "notes_on_the_results": {"notes": ["VASP then ran DD-RSH-CAM on three of the defect's structures and on the perfect cell, with the atoms held. Those are the states that were stable in r²SCAN or might become so, and the hybrid hasn't tested any other charge. The valence-band top is the perfect cell's highest level, moved by r²SCAN's step from its k-point to the true top, and the gap of 3.8 eV is DD-RSH-CAM's by our DFT code. These values leave out spin–orbit coupling, which narrows the ground state's gap by 0.25 eV. DD-RSH-CAM's share of exact exchange falls from 100% at short range to 25% at long range, which is the inverse of the crystal's electronic permittivity, and is half way between at 0.4 Å.", "As the Fermi level rises through the gap, the defect's charge goes from 0 to −2. (0/−2) lies 2.84 eV above the valence-band top and 0.97 eV below the conduction-band bottom. It takes more than one electron at once (negative U), and there the charge −1 lies 0.13 eV higher. No positive state was found to be stable in the gap.", "Counting from the valence-band top, the study from r²SCAN+rVV10's energies, in HSE06's gap of 2.9 eV, has (0/−2) at 2.26 eV. That puts (0/−2) 0.64 eV below HSE06's conduction-band bottom.", "At a charge of −2, it has 3 Na at 3.08 to 3.14 Å and 4 Cs at 3.32 to 3.92 Å, and one Cs atom has moved 2.3 Å away from it. At a charge of 0, it has 1 Te at 2.69 Å and 1 Cs at 3.20 Å, and one Te atom has moved 1.0 Å away from it.", "No run was made at a positive charge, since the search stops where PBEsol shows no level of the defect's own for more holes, so such a state isn't ruled out.", "Only its likeliest places were calculated, so a lower one may have been missed. At a charge of −2 it has pushed one Cs so far that it may have taken that atom's site, and left that atom as the interstitial. The two may then cost less apart. Only the nearest neighbours are listed, so longer bonds may be left out.", "The remaining notes are on the crystal's structure and ground state.", "Learned potentials relaxed some other structures of this formula and put them higher, and DFT didn't calculate them, so one may still be lower."], "on_the_method": {"known_error": "This sort of defect wasn't checked systematically, but donors' levels deeper than 0.1 eV were 0.4 eV from measured ones on average, and anion vacancies' 0.2 eV."}}, "run_times": {"this_property": ["Our DFT code, r²SCAN DFPT permittivity and Born charges with their ground state (6 atoms, 64 k-points, further k-points of its own for the field's response): 21 s on 4 vCPUs (AMD EPYC).", "Our DFT code, RPA@r²SCAN dielectric matrix at one q-point with its ground state (6 atoms, 4 k-points, 989 empty bands, 150 eV screening cutoff): 14 s on 16 vCPUs (AMD EPYC).", "Our DFT code, DD-RSH-CAM single point (6 atoms, 75 k-points): 18 s on 16 vCPUs (AMD EPYC).", "Our DFT code, DD-RSH-CAM's screened stand-in single point with band energies (6 atoms, 75 k-points, bands at 2 k-points): 43 s on 16 vCPUs (Intel Xeon).", "Our DFT code, r²SCAN single point, 2 runs (6 atoms): 7 s (36 k-points) and 8 s (150 k-points) on 4 vCPUs (AMD EPYC).", "Our DFT code, r²SCAN single point with band energies, 2 runs (6 atoms, 36 k-points): 8 s (bands at 12 k-points) and 12 s (bands at 46 k-points) on 4 vCPUs (AMD EPYC).", "Our DFT code, HSE06 single point with band energies (6 atoms, 75 k-points, bands at 2 k-points): 43 s on 16 vCPUs (Intel Xeon).", "Our DFT code, r²SCAN single point with band energies (6 atoms, 72 k-points, bands at 4 k-points): 13 s on 4 vCPUs (Intel Xeon).", "Our DFT code, r²SCAN DFPT Γ-point phonons, permittivity and Born charges with their ground state (6 atoms, 64 k-points, further k-points of its own for the field's response): 15 s on 16 vCPUs (AMD EPYC).", "pydefect, finite-size charge corrections, 8 runs: 2 to 3 s each on 4 vCPUs, summing to 20 s.", "Its runs, timed or not, include those on the perfect crystal, and the semilocal search for the defect's structures."]}}